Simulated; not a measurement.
{"material": "amorphous Hf₄₁Al₂₄Zr₂₄Si₁₁ oxide", "family": "amorphous high-κ oxides", "design": {"base": "Hf", "second": "Al", "second_percent": 24, "third": "Si", "third_percent": 11, "fourth": "Zr", "fourth_percent": 24, "nitrogen": 0}, "nominal_atomic_percent": {"Al": 8.33, "Hf": 14.24, "O": 65.28, "Si": 3.82, "Zr": 8.33}, "method": "One cell of this glass, which learned potentials quenched from the melt and DFT then relaxed. One cell's values scatter about the glass's. Springs kept the hot anions from pairing. So fast a quench leaves more disorder than a real glass has, and the composition may really crystallise or unmix. VASP then calculated the cells in r²SCAN+rVV10 at one k-point, without spin. A cell counts as relaxed if no force is over 0.15 eV/Å. A learned potential proposes how the ions follow a strain or a field, and directions in which it slides are pinned. That can leave one cell's modulus a fifth too high. The moduli are Voigt's averages, an upper bound. Neighbours are counted within 1.32 times the cation's usual distance to its three nearest anions, and their means are over the cations. The mean bond length averages each kind of bond's median. The formation energy is from the elements' crystals and molecules, whose runs had their own cutoff and k-meshes, with no correction. The electrons' responses are plain r²SCAN's. The spectrum is of independent electrons on a finer mesh, with the empty bands raised by HSE06's shift. Tauc's line is fitted where α is 30,000 to 200,000 per cm, and no gap is given where it ends well below the cells' lowest transitions. The index is at 633 nm, from ε∞ in a finite field, with that spectrum's dispersion.", "check_against_measurements": {"summary": "Against measurements on dense films and bulk glasses of oxides and oxynitrides, this method's mean error, and its root-mean-square error in a change, were: density 1% low and 5% (45 cases); Young's modulus 18% low and 21% (29 cases); index 1% high and 3% (34 cases); dielectric constant κ 3% low and 37% (76 cases); Tauc gap 13% low and 23% (31 cases, and 1 with no value). Over amorphous materials of all sorts, they were 1% high and 2% for 50 bond lengths, and 1% high and 13% for 53 coordination numbers. No formation energy or thermal conductivity was compared.", "properties": {"density": {"bar": "met", "least_change_taken_as_resolved": "12%"}, "Young's modulus": {"bar": "missed, with an error in a change of 21% (23% among films), against a bar of 11% and 64% for predicting no change", "least_change_taken_as_resolved": "26%"}, "refractive index": {"bar": "missed, with an error in a change of 4.1% among films, against a bar of 3.5% and 19% for predicting no change", "least_change_taken_as_resolved": "7%"}, "dielectric constant κ": {"bar": "missed, with an error in a change of 37% (45% among films), against a bar of 15% and 90% for predicting no change", "least_change_taken_as_resolved": "57%"}, "Tauc gap": {"bar": "missed, with an error in a change of 23%, against a bar of 9% and 39% for predicting no change", "least_change_taken_as_resolved": "26%"}, "mean bond length": {"bar": "missed, with an error in a change of 2.7% among films, against a bar of 2% and 22% for predicting no change", "least_change_taken_as_resolved": "4%"}, "mean coordination number": {"bar": "missed, with an error in a change of 13% (15% among films), against a bar of 10% and 69% for predicting no change", "least_change_taken_as_resolved": "17%"}}}, "atoms_in_the_cell": {"Al": 8, "Hf": 14, "O": 64, "Si": 4, "Zr": 8}, "density_g_per_cm3": 6.333, "mean_coordination": 5.794, "mean_bond_length_angstrom": 2.027, "formation_energy_ev_per_atom": -3.479, "static_dielectric_constant": 18.632, "refractive_index": 1.963, "tauc_gap_ev": 5.336, "electronic_dielectric_constant": 3.752, "hse06_gap_between_levels_at_gamma_ev": 5.179, "failures": ["It gave no elastic constants. They came out unstable, which this method's noise can cause."], "structure_from_the_learned_potential": {"cubic_cell_side_angstrom": 10.639, "positions_angstrom": {"Al": [[6.872, 1.9, 8.564], [2.624, 10.113, 0.649], [0.253, 10.077, 1.931], [7.51, 0.274, 4.517], [1.838, 5.11, 6.723], [5.258, 0.227, 6.149], [6.207, 2.353, 3.585], [9.052, 2.051, 2.205]], "Hf": [[9.481, 6.458, 6.03], [9.336, 5.041, 1.238], [3.622, 9.357, 3.194], [4.487, 4.819, 5.541], [7.215, 5.313, 3.782], [2.004, 1.733, 7.069], [0.818, 9.221, 9.07], [1.376, 6.905, 1.136], [7.065, 5.291, 8.641], [8.866, 10.138, 7.188], [6.233, 4.139, 0.704], [6.276, 8.239, 4.883], [8.002, 10.349, 10.514], [9.533, 3.267, 6.491]], "O": [[3.864, 8.957, 1.156], [10.088, 6.899, 1.788], [3.307, 6.409, 0.835], [2.069, 7.735, 2.906], [0.384, 7.0, 4.935], [5.198, 7.973, 3.054], [0.535, 2.974, 7.549], [0.994, 7.27, 9.712], [2.398, 10.313, 9.51], [5.393, 8.133, 6.953], [8.338, 1.887, 7.545], [10.136, 3.512, 2.297], [4.581, 9.464, 5.028], [9.112, 0.109, 5.267], [4.346, 0.544, 2.987], [0.198, 5.099, 10.389], [7.003, 8.686, 0.815], [7.306, 9.699, 8.497], [0.346, 5.883, 7.548], [5.95, 1.203, 4.878], [1.965, 1.752, 5.033], [3.085, 6.358, 6.149], [7.775, 1.582, 3.333], [2.637, 2.634, 2.242], [5.995, 3.816, 4.526], [3.283, 2.097, 8.685], [5.785, 6.275, 4.983], [3.656, 10.54, 7.098], [7.648, 3.876, 2.205], [1.468, 5.141, 2.251], [8.085, 4.688, 10.36], [3.092, 3.732, 6.728], [5.593, 1.267, 7.571], [5.269, 2.644, 2.07], [5.353, 4.91, 7.483], [7.724, 6.333, 2.015], [6.204, 3.387, 9.277], [7.186, 7.219, 8.533], [10.408, 0.958, 2.714], [6.324, 0.864, 9.949], [2.339, 5.163, 8.702], [5.359, 5.404, 2.162], [1.068, 9.103, 0.59], [8.121, 7.208, 4.505], [2.036, 9.188, 4.875], [2.002, 10.456, 2.328], [5.002, 8.912, 9.337], [0.753, 4.532, 5.418], [0.512, 0.268, 6.893], [9.311, 8.259, 6.904], [9.319, 9.606, 1.249], [3.753, 0.92, 0.492], [10.514, 9.124, 3.477], [8.595, 4.947, 7.388], [8.74, 4.744, 4.937], [9.661, 10.141, 9.166], [4.134, 3.842, 0.178], [8.541, 1.459, 0.621], [7.312, 9.459, 3.535], [6.94, 9.935, 6.038], [5.777, 5.878, 10.284], [1.714, 8.422, 7.542], [10.178, 2.381, 4.816], [3.221, 4.39, 4.043]], "Si": [[0.868, 5.77, 9.087], [3.912, 1.667, 1.927], [6.214, 8.47, 8.343], [1.031, 8.137, 4.082]], "Zr": [[3.292, 8.427, 6.509], [3.433, 4.646, 1.973], [4.028, 3.955, 8.795], [1.132, 3.503, 3.751], [0.361, 0.473, 4.686], [4.436, 0.37, 9.131], [5.256, 7.404, 1.023], [8.424, 8.202, 2.379]]}}, "structure_relaxed_by_dft": {"cubic_cell_side_angstrom": 10.63, "positions_angstrom": {"Al": [[6.874, 1.894, 8.571], [2.612, 10.114, 0.646], [0.248, 10.083, 1.936], [7.51, 0.278, 4.52], [1.824, 5.097, 6.72], [5.26, 0.217, 6.153], [6.181, 2.328, 3.575], [9.039, 2.065, 2.206]], "Hf": [[9.472, 6.433, 6.007], [9.333, 5.041, 1.237], [3.625, 9.361, 3.193], [4.481, 4.814, 5.537], [7.19, 5.301, 3.766], [2.02, 1.712, 7.08], [0.811, 9.23, 9.045], [1.379, 6.92, 1.126], [7.072, 5.267, 8.627], [8.847, 10.124, 7.184], [6.231, 4.15, 0.703], [6.273, 8.233, 4.866], [8.007, 10.35, 10.518], [9.534, 3.254, 6.481]], "O": [[3.851, 8.968, 1.152], [10.082, 6.901, 1.776], [3.301, 6.414, 0.822], [2.075, 7.747, 2.896], [0.391, 6.986, 4.923], [5.202, 7.98, 3.043], [0.546, 2.95, 7.543], [0.962, 7.28, 9.701], [2.408, 10.3, 9.494], [5.389, 8.136, 6.954], [8.334, 1.87, 7.543], [10.128, 3.52, 2.312], [4.581, 9.463, 5.023], [9.105, 0.137, 5.277], [4.356, 0.564, 2.989], [0.193, 5.1, 10.384], [7.007, 8.671, 0.814], [7.291, 9.681, 8.501], [0.335, 5.893, 7.538], [5.956, 1.207, 4.896], [1.962, 1.743, 5.048], [3.074, 6.342, 6.141], [7.754, 1.568, 3.315], [2.628, 2.646, 2.245], [5.961, 3.804, 4.5], [3.302, 2.092, 8.685], [5.77, 6.271, 4.977], [3.651, 10.531, 7.093], [7.644, 3.858, 2.2], [1.46, 5.156, 2.244], [8.078, 4.689, 10.351], [3.087, 3.72, 6.726], [5.597, 1.239, 7.585], [5.26, 2.656, 2.056], [5.356, 4.887, 7.468], [7.72, 6.309, 1.997], [6.197, 3.38, 9.276], [7.209, 7.193, 8.487], [10.404, 0.973, 2.719], [6.322, 0.856, 9.96], [2.323, 5.163, 8.685], [5.36, 5.414, 2.158], [1.054, 9.119, 0.581], [8.105, 7.186, 4.478], [2.037, 9.181, 4.882], [2.001, 10.457, 2.331], [5.011, 8.851, 9.372], [0.712, 4.529, 5.436], [0.526, 0.233, 6.92], [9.305, 8.246, 6.871], [9.306, 9.613, 1.265], [3.74, 0.931, 0.49], [10.507, 9.121, 3.479], [8.603, 4.929, 7.372], [8.71, 4.723, 4.926], [9.638, 10.132, 9.162], [4.128, 3.861, 0.18], [8.56, 1.478, 0.609], [7.322, 9.456, 3.538], [6.942, 9.92, 6.035], [5.778, 5.884, 10.251], [1.739, 8.389, 7.555], [10.176, 2.378, 4.806], [3.192, 4.403, 4.045]], "Si": [[0.855, 5.776, 9.076], [3.9, 1.68, 1.922], [6.216, 8.439, 8.35], [1.036, 8.131, 4.08]], "Zr": [[3.294, 8.398, 6.503], [3.427, 4.662, 1.976], [4.023, 3.958, 8.787], [1.125, 3.511, 3.745], [0.362, 0.47, 4.691], [4.438, 0.354, 9.133], [5.246, 7.422, 0.989], [8.42, 8.184, 2.374]]}}, "run_times": ["melt and quench on the learned potential PET-MAD-S 1.6 (with VASP's single points, to correct its pressure), 6 runs (98 atoms): 6,102 to 6,523 s each on 4 vCPUs (AMD EPYC).", "r²SCAN+rVV10 relaxation in VASP, 6 runs (98 atoms): 228 to 1,236 s each on 16 vCPUs (AMD EPYC, Intel Xeon).", "r²SCAN response to a field in VASP, 4 runs (98 atoms): 1,321 to 3,057 s each on 16 vCPUs (AMD EPYC).", "r²SCAN+rVV10 force constants in VASP, 4 runs (98 atoms): 581 to 715 s each on 16 vCPUs (AMD EPYC).", "r²SCAN+rVV10 elastic constants in VASP, 5 runs (98 atoms): 765 to 1,216 s each on 16 vCPUs (AMD EPYC).", "HSE06 levels in VASP, 4 runs (98 atoms): 212 to 237 s each on 16 vCPUs (AMD EPYC, Intel Xeon).", "r²SCAN optical spectrum in VASP, 4 runs (98 atoms): 658 to 880 s each on 16 vCPUs (AMD EPYC).", "r²SCAN+rVV10 elastic constants in VASP, with no result: 1,019 s on 16 vCPUs (AMD EPYC)."]}